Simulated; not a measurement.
{"formula": "Tl3(HSeO4)(SeO4)", "space_group": "Cm", "property": "refractive index and optical absorption", "method": {"name": "r²SCAN by independent particles, moved to HSE06's gap, without excitons, local fields, phonons or spin–orbit coupling", "program": "dft", "known_error": "In our tests on 54 crystals with direct gaps over 1.2 eV, it missed the refractive index measured below the gap by 3% on average, while Abbe numbers were about a quarter too high, and absorption near the edge was often only half the measured."}, "notes": ["If p, d or f levels of Tl form a band edge, spin–orbit coupling mixes them, which can brighten a weak or forbidden transition, though not one that parity forbids, and can shrink the spread between polarisations.", "The onsets share the error of HSE06's gap. In our tests on 56 compounds of Tl, Pb or Bi, HSE06 without spin–orbit coupling missed the measured gap by 0.5 eV on average, and was usually too wide.", "Coordinates of k are in the reciprocal axes of the conventional cell.", "The remaining notes are on the crystal's structure and ground state.", "The gap in r²SCAN is typically 20 to 30% too narrow, by our tests.", "With spin–orbit coupling a gap in r²SCAN is usually too narrow, so it needn't be nearer the real one than the gap without."], "caution": "Some of these results are doubtful; see the notes after them.", "structure": {"cell": {"a": 10.385, "b": 5.997, "c": 8.216, "beta": 113.03}, "sites": [["Tl", "2a", 0, 0, 0], ["Tl", "2a", 0.1974, 0, 0.5825], ["Tl", "2a", 0.3905, 0, 0.201], ["H", "2a", 0.6663, 0, 0.5976], ["Se", "2a", 0.6211, 0, 0.8419], ["Se", "2a", 0.7773, 0, 0.3695], ["O", "2a", 0.4746, 0, 0.8694], ["O", "2a", 0.5723, 0, 0.6127], ["O", "2a", 0.8114, 0, 0.5856], ["O", "2a", 0.9224, 0, 0.3341], ["O", "4b", 0.1847, 0.2732, 0.2855], ["O", "4b", 0.2133, 0.2728, 0.9104]], "relaxed_in": "r²SCAN", "starting_structure": "a guess, made by putting other elements into another crystal's structure, and relaxing or resizing it with learned potentials"}, "values": {"refractive_index_at_long_wavelengths": 1.91, "electronic_permittivity": 3.65, "refractive_index_at_589_nm": 1.95, "refractive_index_at_589_nm_by_polarisation": {"nearly perpendicular to the ab plane": 1.92, "along b": 1.96, "at 8° from a": 1.98}, "birefringence_at_long_wavelengths": 0.054, "birefringence_at_589_nm": 0.058, "abbe_number": 29, "onset_of_direct_absorption_at_1_per_μm_eV": 4.95, "onset_above_band_gap_eV": 0.07, "onset_of_direct_absorption_at_10_per_μm_eV": 5.19, "direct_absorption_at_589_nm_per_μm": 0, "efficiency_of_an_ideal_solar_cell_0.5_μm_thick_by_direct_absorption_percent": 0.0}, "ground_state": {"method": "r²SCAN", "program": "dft", "energy_above_hull_meV_per_atom": 5, "magnetic_order": "none"}, "notes_on_the_results": {"notes": ["Every transition is moved up by 0.84 eV, which makes the least direct gap 4.89 eV, as in HSE06. That is also its band gap, to within 0.02 eV.", "The transition across r²SCAN's least direct gap, at the zone-boundary point k = (1, 0, 0), is weak: its Kane energy 2|p|²/m is 0.16 eV, as a mean over polarisations. The first transition at that point whose mean Kane energy is 1 eV or more lies 0.31 eV higher.", "Some polarisation reaches 1 per μm at 4.90 eV, and at 5.08 eV all of them do, a spread of 0.18 eV. The first polarisation lies at 30° from a and the last along b, 90° apart.", "Up to 12 eV, the mean ε₂, smoothed by 0.1 eV, has peaks of 3.6 at 5.6 eV, 5.3 at 7.5 eV, 4.1 at 8.9 eV and 4.2 at 9.5 eV.", "Spin–orbit coupling, which is left out, narrows the least direct gap by 0.20 eV, and may move the onsets by as much."]}, "run_times": {"this_property": ["HSE06 single point with band energies (14 atoms, 30 k-points, bands at 7 k-points): 18 s on 16 vCPUs (AMD EPYC).", "r²SCAN single point with independent-particle optics (14 atoms, 75 k-points, 108 bands, k·p interpolation between the k-points): 34 s on 4 vCPUs (AMD EPYC).", "r²SCAN single point with independent-particle optics (14 atoms, 75 k-points, 1 k-point for the optics, 27 empty bands): 14 s on 4 vCPUs (AMD EPYC).", "Together these used 8.0 vCPU-minutes."]}}